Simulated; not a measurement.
{"formula": "TlSrZnBr5", "space_group": "C2/c", "property": "relaxed structure and formation energy", "method": {"name": "r²SCAN+rVV10", "program": "our DFT code"}, "notes": ["A learned potential took the relaxation's first steps, and DFT finished it. No distortion of lower symmetry was looked for, except any that an order of spins or orbitals brings, so the crystal may be unstable against one.", "The values with spin–orbit coupling rest on a further run, with no atom moved. All the others leave it out. In our tests on six compounds, our DFT code and VASP differed by 0.01 eV per atom on average in the coupling's effect on the formation energy.", "The hull is built from a list of measured and predicted phases of these elements, in the same method. Most of those were relaxed by a learned potential and then loosely by DFT, which in a few left the potential's cell as it was.", "Without spin–orbit coupling, which lowers free atoms of Tl, Pb, Bi and Po, the cohesive energy is too high.", "A label such as Br1 counts that element's sites, in the structure's order.", "Our list of phases has no other structure of this formula, so none was compared.", "Without spin–orbit coupling, the gap in r²SCAN+rVV10 of a halide of Tl or Pb is typically about 10% too narrow.", "With spin–orbit coupling a gap in r²SCAN+rVV10 is usually too narrow, so it needn't be nearer the real one than the gap without."], "values": {"formation_energy_eV_per_atom": -1.48, "energy_above_hull_meV_per_atom": 60, "cohesive_energy_eV_per_atom": 3.15, "band_gap_eV": 4.34, "gap_is_direct": false, "least_direct_gap_eV": 4.38, "density_g_per_cm3": 4.49, "volume_Å3_per_atom": 35.02, "magnetic_order": "none", "formation_energy_with_spin_orbit_eV_per_atom": -1.454, "band_gap_with_spin_orbit_eV": 4.04, "least_direct_gap_with_spin_orbit_eV": 4.1, "dimensions_of_bonding": 3, "is_polar": false, "nearest_neighbours_Å": {"Zn–Br": 2.41, "Sr–Br": 2.91, "Tl–Br": 3.16}, "neighbours": {"Tl": "5 Br (1 at 3.16, 2 at 3.30 and 2 at 3.39 Å)", "Sr": "6 Br (2 at 2.91, 2 at 3.07 and 2 at 3.10 Å) [SrBr₆ octahedron, angles 81 to 99°]", "Zn": "4 Br (2 at 2.41 and 2 at 2.43 Å) [ZnBr₄ tetrahedron, angles 103 to 114°]", "Br1": "2 Sr at 2.91 Å and 1 Tl at 3.16 Å", "Br2": "1 Zn at 2.41 Å, 1 Sr at 3.07 Å and 1 Tl at 3.30 Å", "Br3": "1 Zn at 2.43 Å, 1 Sr at 3.10 Å and 1 Tl at 3.39 Å"}, "lowest_mixture_of_other_formulas": [{"formula": "TlSr2Br5", "space_group": "P2_1/c", "share_of_atoms": 0.5, "formation_energy_eV_per_atom": -2.073, "structure_is_from": "the Materials Project"}, {"formula": "ZnBr2", "space_group": "I4_1/acd", "share_of_atoms": 0.281, "formation_energy_eV_per_atom": -1.011, "structure_is_from": "the Materials Project"}, {"formula": "Tl2ZnBr4", "space_group": "P2_1/m", "share_of_atoms": 0.219, "formation_energy_eV_per_atom": -0.998, "structure_is_by_analogy": true}], "energy_above_that_mixture_meV_per_atom": 60}, "structure": {"cell": {"a": 9.411, "b": 12.677, "c": 10.216, "beta": 113.14}, "sites": [["Tl", "4e", 0, 0.3586, 0.25], ["Sr", "4a", 0, 0, 0], ["Zn", "4e", 0, 0.6823, 0.25], ["Br", "4e", 0, 0.1095, 0.25], ["Br", "8f", 0.1343, 0.2117, 0.6393], ["Br", "8f", 0.1681, 0.4259, 0.9457]], "relaxed_in": "r²SCAN+rVV10", "before_relaxation": {"source": "a calculated one from the Alexandria database", "space_group": "C2/c", "cell": {"a": 9.761, "b": 12.783, "c": 10.761, "beta": 114.25}, "sites": [["Tl", "4e", 0, 0.3488, 0.25], ["Sr", "4a", 0, 0, 0], ["Zn", "4e", 0, 0.6818, 0.25], ["Br", "4e", 0, 0.0987, 0.25], ["Br", "8f", 0.1282, 0.2119, 0.641], ["Br", "8f", 0.1687, 0.4322, 0.9325]]}}, "notes_on_the_results": {"notes": ["Through its 5 Br, Tl shares edges with 2 Sr and 1 Zn, and corners with 2 Sr and 2 Zn. Through its 6 Br, Sr shares edges with 2 Tl, and corners with 2 Tl, 2 Sr (Sr–Br–Sr 123°) and 4 Zn. Through its 4 Br, Zn shares an edge with 1 Tl, and corners with 2 Tl and 4 Sr.", "The formation energy is relative to hcp Tl, fcc Sr (ferromagnetic in r²SCAN+rVV10, unlike the real metal; the moments lower that metal by about 8 meV per Sr atom), hcp Zn and solid Br₂.", "No moments survive from a start with parallel spins.", "The band gap is indirect, from the zone-boundary point k = (0, 1, 0) to a point near k = (0.29, 0, −0.25). The least direct gap lies at a point near k = (0.27, 0, −0.26). Here k is in the reciprocal axes of the conventional cell."], "on_the_method": {"known_error": "On compounds with a large volume per atom in our tests, it missed measured formation enthalpies by 0.06 eV per atom and volumes by 1.7% on average. Its competing phases and elements may have used any of our builds. Put on one zero, their energies agreed within 0.13 meV per atom in nine of ten, but about one magnetic run in fifty ended in another state."}}, "run_times": {"relaxation_and_ground_state": ["The learned potential PET-MAD, first guess at the structure, which DFT may not use (16 atoms): 12 s on 4 vCPUs (AMD EPYC).", "Our DFT code, r²SCAN+rVV10 single point (16 atoms, 3×3×3 k-mesh, spin-polarised): 6 s on 16 vCPUs (AMD EPYC).", "Our DFT code, r²SCAN+rVV10 single point (16 atoms, 16 k-points): 13 s on 4 vCPUs (Intel Xeon).", "Our DFT code, r²SCAN+rVV10 relaxation, 2 runs (16 atoms): 10 s (84 k-points, 2 steps) and 21 s (3×3×3 k-mesh, 7 steps) on 16 vCPUs (Intel Xeon).", "Our DFT code, r²SCAN+rVV10 single point with band energies, 2 runs (16 atoms, 3×3×3 k-mesh): 9 s (bands at 31 k-points) and 31 s (bands at 53 k-points) on 16 vCPUs (Intel Xeon).", "Our DFT code, r²SCAN+rVV10+SOC single point with band energies, 2 runs (16 atoms, 16 k-points): 27 s (with a search for the band edges over many further k-points) and 33 s (bands at 13 k-points) on 16 vCPUs (Intel Xeon).", "Together these used 38 vCPU-minutes."]}}